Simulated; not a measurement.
{"material": "amorphous Ge₃₆Sb₁₆Te₃₁Se₁₇", "nominal_atomic_percent": {"Ge": 36.0, "Sb": 16.0, "Se": 17.0, "Te": 31.0}, "how_its_cells_were_made": "A learned potential (a NEP) cooled 6 melts of about 100 atoms (starting temperature 1200 K) at 0.7 K/ps, under 0.3 GPa, and another, PET-MAD, annealed them. VASP, in r²SCAN+rVV10 without spin, then relaxed each glass's atoms and volume at 0 K. The melts were cooled under a load, which was chosen to bring six trial glasses near their measured densities. So fast a quench leaves more disorder than a real glass has, and the composition may really crystallise or unmix.", "remarks": ["Some of these results are doubtful; see the notes after them."], "cell": "Number 4 of 5. One cell's values scatter about the glass's.", "atoms_in_the_cell": {"Ge": 36, "Sb": 16, "Se": 17, "Te": 31}, "structure": {"method": "A learned potential's quench, last relaxed in r²SCAN+rVV10 by our DFT code.", "cubic_cell_side_angstrom": 14.449, "positions_angstrom": {"Ge": [[3.56, 1.25, 8.73], [10.89, 12.17, 9.32], [2.62, 14.04, 13.95], [11.97, 4.66, 9.94], [9.3, 7.75, 10.62], [7.0, 11.02, 8.62], [9.4, 4.47, 1.54], [8.54, 12.5, 9.83], [0.08, 7.73, 9.24], [6.22, 0.85, 5.7], [13.31, 13.26, 1.55], [13.68, 14.29, 8.01], [6.19, 11.19, 12.8], [6.3, 2.45, 14.3], [5.9, 1.0, 12.29], [11.43, 10.01, 10.52], [0.38, 5.13, 5.67], [14.25, 11.62, 8.0], [6.71, 11.5, 6.21], [11.62, 4.88, 2.67], [7.81, 0.22, 8.97], [6.0, 8.46, 10.41], [3.52, 10.36, 0.44], [0.1, 11.21, 0.59], [6.0, 6.58, 6.03], [10.23, 10.46, 0.53], [3.63, 3.55, 5.23], [4.81, 13.25, 6.32], [2.35, 10.57, 4.32], [1.93, 0.91, 11.93], [9.06, 11.54, 5.3], [9.39, 12.87, 3.13], [5.56, 5.34, 2.69], [2.21, 13.69, 3.57], [10.96, 12.09, 6.83], [11.62, 10.98, 12.89]], "Sb": [[7.78, 8.55, 3.09], [5.03, 6.24, 13.27], [14.24, 1.65, 4.42], [10.97, 3.6, 13.87], [13.38, 3.5, 1.17], [9.92, 1.11, 12.76], [9.48, 2.0, 2.69], [8.19, 2.26, 10.67], [10.33, 2.92, 8.66], [2.11, 6.85, 1.06], [2.16, 8.02, 7.45], [4.67, 2.79, 2.07], [13.12, 3.25, 6.6], [0.04, 3.7, 10.0], [12.44, 7.43, 2.43], [7.77, 5.38, 10.34]], "Se": [[4.96, 13.73, 13.89], [11.96, 14.23, 9.85], [8.22, 0.94, 0.41], [7.64, 8.7, 8.63], [0.46, 12.26, 4.2], [1.94, 11.78, 13.39], [5.45, 13.99, 8.82], [1.54, 9.66, 1.92], [12.09, 14.07, 6.07], [13.34, 9.53, 13.8], [11.87, 1.28, 1.9], [5.28, 7.28, 1.28], [4.1, 12.3, 3.52], [8.19, 12.51, 12.18], [6.46, 1.21, 3.35], [4.08, 6.1, 4.45], [1.76, 0.56, 1.54]], "Te": [[7.82, 11.24, 1.47], [14.19, 10.2, 10.31], [10.06, 7.81, 0.88], [2.3, 4.51, 7.35], [14.19, 2.26, 12.41], [12.58, 13.34, 13.38], [5.69, 3.09, 6.95], [3.91, 2.52, 11.21], [3.02, 4.4, 14.21], [10.91, 3.95, 5.02], [11.64, 11.33, 2.59], [1.95, 13.69, 10.01], [7.78, 5.64, 4.07], [7.47, 4.67, 13.66], [8.94, 5.22, 7.74], [11.11, 5.86, 12.13], [9.71, 8.96, 5.06], [13.86, 6.34, 0.18], [12.71, 10.18, 6.41], [0.53, 7.7, 5.15], [1.09, 4.04, 3.35], [5.61, 9.33, 5.11], [4.9, 10.9, 10.29], [7.49, 8.51, 12.6], [0.96, 6.13, 11.14], [2.21, 0.82, 5.72], [2.29, 10.87, 7.44], [5.04, 6.07, 9.89], [12.21, 6.78, 8.36], [2.73, 8.42, 13.14], [8.73, 0.52, 6.53]]}}, "density": {"method": "The volume that VASP's r²SCAN+rVV10 gave after the learned potential's quench.", "known_error": "It was about 4% under the measured density in 32 chalcogenide glasses and films.", "g_per_cm3": 5.43}, "thermal_conductivity": {"method": "Calculated by the harmonic theory of Allen and Feldman, in r²SCAN+rVV10 without spin, by our plane-wave PAW DFT code. That relaxed the cell's atoms again at its volume, to 0.003 eV/Å, and found its force constants by perturbation theory, at 300 eV and Γ. They were interpolated to 4×4×4 wavevectors. The long-ranged forces of the Born charges are left out in this cell, where the filled and empty levels at that k-point, which may be a defect's, lie within 0.5 eV, and the levels there are smeared by 0.05 eV. A mode's diffusivity sums its couplings to the others by the heat flux, and we gave that sum's delta function a Gaussian's standard deviation of 0.35 meV, which is four spacings of the lower half of the modes. The modes have Bose–Einstein statistics, and the structure is frozen at every temperature. Anharmonicity, the long free paths of sound waves, any electrons' heat and a film's interfaces are left out.", "known_error": "It usually reads low, and it failed its check on changes. For about 35 chalcogenide glasses and films at room temperature, it gave a median of about 0.75 of the measured value, and 0.6 to 1.15 for eight in ten. Most bulk selenides read about 0.7, as did Ge₂Sb₂Te₅, the best-measured film, while one laboratory's films and two Te-rich glasses mostly read high. It followed the changes among bulk Ge–Ga–Se glasses, but among like tellurides it did worse than assuming none. Other temperatures are unchecked, and many such glasses soften or crystallise below 600 K.", "at_300_k_w_per_m_k": 0.159, "along_x_y_and_z_at_300_k_w_per_m_k": [0.154, 0.172, 0.151], "by_temperature_w_per_m_k": {"100 K": 0.147, "150 K": 0.154, "200 K": 0.157, "250 K": 0.158, "300 K": 0.159, "400 K": 0.16, "500 K": 0.16, "600 K": 0.16}}, "notes_on_the_results": {"remarks": ["1 of the 6 melts ended with crystallites or stacked layers, and is left out."]}, "run_times": ["r²SCAN+rVV10 relaxation, perturbation theory and Allen–Feldman sums in our DFT code (100 atoms): 941 s on 16 vCPUs (AMD EPYC)."]}